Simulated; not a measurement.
{"reaction": "NbFCl4 → NbCl4 + F", "what": "Loss of F from tetrachlorofluoroniobium as a radical, in the gas", "about": "Each species is calculated as one uncharged molecule in vacuum, in its lowest form found, whatever its form in a real solid, liquid or vapour. Molecules are chosen to fill series, and some have never been made.", "series": ["Loss of F from MFCl4 as a radical, in the gas", "Loss of X from NbCl4X as a radical, in the gas"], "method": {"program": "The DFT code, in Gaussian basis sets, with all electrons and scalar relativity (X2C).", "structures": "Shapes, conformers and spins were searched with the learned potential OrbMol-v2. The lowest few of each spin were then relaxed in PBE0-D3(BJ), which also gave the harmonic vibrations. That used x2c-TZVPPall on C and H, and the energies' basis on other atoms.", "energies": "Single points on those structures, each with a search for lower electronic states, in x2c-TZVPPall (quadruple zeta from K on) with added diffuse functions, and with no counterpoise correction. Open shells are unrestricted, and so is a singlet where that lowers it. Each species has the spin that is lowest in ωB97M-V, which is the main method. ωB97M(2) is a double hybrid. Its second-order term can fail badly for a partly filled d shell, above all in the first row.", "CCSD(T)": "On restricted Hartree–Fock orbitals, in x2c-TZVPPall, plus MP2's change on going to x2c-QZVPPall with added diffuse functions. Hf to Hg instead have cc-pwCVTZ-PP and cc-pwCVQZ-PP, with core potentials. The valence is correlated, with any shells just under it, and the rest is frozen. It isn't extrapolated to a complete basis.", "thermal_terms": "An ideal gas at 1 bar, of rigid rotors with PBE0-D3(BJ)'s unscaled harmonic vibrations. The entropy of modes under about 100 cm⁻¹ is damped by Grimme's formula. Only one conformer counts, so entropies and free energies of floppy molecules are rough. All the methods share these terms, and the spin–orbit shift.", "charges_and_bond_orders": "Intrinsic charges and spin populations come from the DFT code's own form of intrinsic atomic orbitals, and bond orders are Wiberg–Mayer indices in similar orbitals.", "spin_orbit_coupling": "Its shift is that of self-consistent two-component PBE0, in a triple-zeta basis with spin–orbit core potentials on heavy atoms. A light degenerate radical has its first-order lowering instead, and a free F, Cl or Br atom has its hydride's shift plus that lowering (an atom's from the DFT code's built-in PBE atom)."}, "check_against_measurements": "This reaction counts as unchecked, as the check had too few cases like it. On 30 measured transition metals' bond enthalpies (nearly all to F, Cl or methyl, and none of them to Zr or Hf), ωB97M-V is off by a mean of 18 kJ/mol (4.8%), and passes the marks that were set beforehand.", "check_of_the_search": "Of 139 random reactions that were searched again, with 2.5 times the effort and other random starts, 0 of 263 species and 2 of 32 saddles came out over 4 kJ/mol lower. The largest fall in a barrier was 41 kJ/mol (13%). The reaction enthalpies moved by a mean of 0.1 kJ/mol (0.04%). That leaves out 1 whose repeat hadn't ended.", "products_less_reactants": {"enthalpy_at_298_K_kJ_per_mol": {"ωB97M-V": 429.5, "PBE0-D3(BJ)": 428.8, "r²SCAN-D4": 462.4, "ωB97M(2)": 440.7, "CCSD(T)": 435.6}, "agreement": "The 5 values agree on its sign. They span 34 kJ/mol, or 8% of ωB97M-V's.", "its_parts_kJ_per_mol": {"ωB97M-V electronic energy": 434.6, "spin–orbit shift": -1.9, "PBE0-D3(BJ) zero-point energy": -6.9, "heating to 298 K": 3.7}, "PBE0-D3(BJ)_entropy_at_298_K_J_per_mol_K": 146, "ωB97M-V_Gibbs_energy_at_1_bar_kJ_per_mol": {"298 K": 386, "500 K": 357, "700 K": 328}, "D3(BJ)_dispersion's_part_of_PBE0's_value_kJ_per_mol": 4.2}, "the_broken_bond_in_PBE0-D3(BJ)": {"ligand": "F", "distances_Å": {"Nb–F": 1.864}, "bond_order": 0.81, "relaxed_force_constant_N_per_m": 401, "ligand's_intrinsic_charge_e": -0.43, "ligand's_Bader_charge_e": -0.63, "electronic_energy_to_part_the_unrelaxed_fragments_kJ_per_mol": 496, "their_relaxation_afterwards_kJ_per_mol": {"the rest": -62, "the ligand": 0}}, "ceilings_on_the_rate": {"method": "A rough ceiling, as no path was searched: the equilibrium constant, times the rate at which the two products would rejoin if every collision of hard spheres 5 Å across did so, and at most kT/h. A barrier to rejoining, a change of spin or the need to line up makes the real rate lower, perhaps by powers of ten. It's the forward rate alone, in the high-pressure limit, so a small molecule at a reactor's pressure can be far slower, and a surface far faster. The rates aren't checked against measurements, and an error of 10 kJ/mol changes one 8-fold at 300 °C. The methods share their entropies, whose error can be tenfold too, and isn't in the spread.", "200 °C": {"log10_of_the_rate_per_s": {"ωB97M-V": -29.8, "PBE0-D3(BJ)": -29.8, "r²SCAN-D4": -33.5, "ωB97M(2)": -31.1, "CCSD(T)": -30.5}, "spread_across_methods_in_powers_of_ten": 3.7, "in_ωB97M-V": {"set_by": "the products' parting", "ΔH_kJ_per_mol": 430, "log10_of_the_prefactor_of_exp(−ΔH/RT)_per_s": 17.6}}, "300 °C": {"log10_of_the_rate_per_s": {"ωB97M-V": -21.6, "PBE0-D3(BJ)": -21.6, "r²SCAN-D4": -24.6, "ωB97M(2)": -22.7, "CCSD(T)": -22.2}, "spread_across_methods_in_powers_of_ten": 3.1, "in_ωB97M-V": {"set_by": "the products' parting", "ΔH_kJ_per_mol": 430, "log10_of_the_prefactor_of_exp(−ΔH/RT)_per_s": 17.5}}, "400 °C": {"log10_of_the_rate_per_s": {"ωB97M-V": -15.9, "PBE0-D3(BJ)": -15.8, "r²SCAN-D4": -18.4, "ωB97M(2)": -16.7, "CCSD(T)": -16.3}, "spread_across_methods_in_powers_of_ten": 2.6, "in_ωB97M-V": {"set_by": "the products' parting", "ΔH_kJ_per_mol": 430, "log10_of_the_prefactor_of_exp(−ΔH/RT)_per_s": 17.5}}}, "species": [{"species": "NbFCl4", "name": "tetrachlorofluoroniobium", "formula": "Cl4FNb", "spin": "singlet", "starts_relaxed": {"by the learned potential": 16, "by DFT, until clearly higher": 4}, "in_PBE0-D3(BJ)": {"bonds_to_the_centre": [{"ligand": "F", "count": 1, "distances_Å": {"Nb–F": 1.864}, "bond_order": 0.81, "relaxed_force_constant_N_per_m": 401, "ligand's_intrinsic_charge_e": -0.43}, {"ligand": "Cl", "count": 3, "distances_Å": {"Nb–Cl": 2.262}, "bond_order": 1.05, "relaxed_force_constant_N_per_m": 238, "ligand's_intrinsic_charge_e": -0.24}, {"ligand": "Cl", "count": 1, "distances_Å": {"Nb–Cl": 2.312}, "bond_order": 0.98, "relaxed_force_constant_N_per_m": 226, "ligand's_intrinsic_charge_e": -0.32}], "angles_degrees": {"Cl–Nb–Cl": [91, 120], "Cl–Nb–F": [89, 180]}, "centre's_charge_e": {"intrinsic": 1.46, "Bader": 2.57}, "dipole_moment_D": 0.16, "highest_filled_level_eV": -9.34, "orbital_gap_eV": 5.35, "zero_point_energy_kJ_per_mol": 19.9, "entropy_at_298_K_J_per_mol_K": 391, "strongest_harmonic_infrared_bands_[cm⁻¹,km/mol]": [[210, 13], [356, 40], [406, 39], [442, 281], [662, 195]], "atoms_Å": "Nb 0.000 0.000 0.000; F 0.641 0.230 -1.735; Cl -2.103 -0.054 -0.831; Cl -0.790 -0.284 2.154; Cl 1.209 -1.905 0.143; Cl 0.943 1.977 0.561"}}, {"species": "NbCl4", "name": "niobium tetrachloride", "formula": "Cl4Nb", "spin": "doublet", "⟨S²⟩_in_ωB97M-V": 0.753, "starts_relaxed": {"by the learned potential": 16, "by DFT, until clearly higher": 5}, "in_PBE0-D3(BJ)": {"bonds_to_the_centre": [{"ligand": "Cl", "count": 4, "distances_Å": {"Nb–Cl": 2.266}, "bond_order": 1.05, "relaxed_force_constant_N_per_m": 267, "ligand's_intrinsic_charge_e": -0.29}], "angles_degrees": {"Cl–Nb–Cl": [106, 118]}, "centre's_charge_e": {"intrinsic": 1.18, "Bader": 2.12}, "centre's_intrinsic_spin_population": 0.91, "dipole_moment_D": 0.0, "highest_filled_level_eV": -6.36, "orbital_gap_eV": 2.58, "zero_point_energy_kJ_per_mol": 13.0, "entropy_at_298_K_J_per_mol_K": 378, "strongest_harmonic_infrared_bands_[cm⁻¹,km/mol]": [[109, 4], [415, 103], [442, 233]], "atoms_Å": "Nb 0.000 0.000 0.000; Cl 0.593 -2.025 -0.827; Cl -2.192 0.345 0.462; Cl 0.523 1.496 -1.620; Cl 1.076 0.185 1.986"}}, {"species": "F", "name": "fluorine atom", "formula": "F", "smiles": "[F]", "spin": "doublet", "⟨S²⟩_in_ωB97M-V": 0.752}], "run_times": ["search over shapes, conformers and spins, with the learned potential OrbMol-v2, 2 runs (5 to 6 atoms): 20 to 23 s each on 4 vCPUs (AMD EPYC).", "PBE0-D3(BJ) relaxations and vibrations, in the DFT code, 3 runs (1 to 6 atoms): 4 to 1,064 s each on 4 vCPUs (AMD EPYC).", "single points in four functionals, with PBE0's charges and bond orders, in the DFT code, 3 runs (1 to 6 atoms): 3 to 102 s each on 4 vCPUs (AMD EPYC).", "PBE0 single points without and with spin–orbit coupling, in the DFT code, 3 runs (2 to 6 atoms): 3 to 57 s each on 4 vCPUs (AMD EPYC).", "CCSD(T) in a triple-zeta basis, and MP2 in a quadruple-zeta one, in the DFT code (6 atoms): 46 s on 16 vCPUs (AMD EPYC).", "CCSD(T) in a triple-zeta basis, and MP2 in a quadruple-zeta one, in the DFT code (5 atoms): 465 s on 8 vCPUs (AMD EPYC).", "CCSD(T) in a triple-zeta basis, and MP2 in a quadruple-zeta one, in the DFT code (1 atoms): 4 s on 4 vCPUs (AMD EPYC).", "PBE0-D3(BJ) single points of the two unrelaxed fragments, in the DFT code (5 atoms): 39 s on 4 vCPUs (AMD EPYC)."]}